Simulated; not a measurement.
{"formula": "CrRuF6", "space_group": "R-3", "property": "band gap", "method": {"name": "HSE06, without phonons or spin–orbit coupling", "program": "dft", "known_error": "In our tests on 44 magnetic insulators of 3d metals, HSE06 missed the measured gap, mostly an edge of absorption, by 0.7 eV on average, and was usually too wide."}, "notes": ["The least direct gap is taken within one spin.", "HSE06's band edges were sought on its k-mesh, at points where the ground state's bands lie at or near their edges, and where its own levels pointed to a narrower gap. So a place that symmetry doesn't fix is usually taken from those bands, and is only rough.", "Excitations within a partly filled d shell can absorb light far below this gap.", "An atomic sphere holds only a third to three quarters of a 4d or 5d ion's spin.", "Coordinates of k are in the reciprocal axes of the conventional cell.", "The remaining notes are on the crystal's structure and ground state.", "r²SCAN+U can choose the wrong magnetic order, or give one to a crystal that really has none."], "caution": "The crystal's structure or ground state is in some doubt; see the notes after the results.", "structure": {"cell": {"a": 4.944, "c": 13.525}, "sites": [["Cr", "3a", 0, 0, 0], ["Ru", "3b", 0, 0, 0.5], ["F", "18f", -0.0251, 0.3148, 0.4144]], "relaxed_in": "r²SCAN+U (U = 1 eV on Cr)", "starting_structure": "a calculated one from the Open Quantum Materials Database"}, "values": {"band_gap_eV": 2.71, "gap_type": "indirect", "valence_top_at": "near k = (0.11, 0.04, 1.15)", "conduction_bottom_at": "zone-boundary point k = (0.5, 0, 0.5)", "least_direct_gap_eV": 2.77, "least_direct_gap_at": "near k = (0.11, 0.04, 1.15)", "sizes_of_the_largest_moments_within_atomic_spheres_μB": {"Cr": 2.44, "Ru": 0.66}}, "ground_state": {"method": "r²SCAN+U", "program": "dft", "energy_above_hull_meV_per_atom": 12, "band_gap_eV": 0.8, "magnetic_order": "ferrimagnetic"}, "notes_on_the_results": {"notes": ["Both edges belong to the majority spin.", "The remaining notes are on the crystal's structure and ground state.", "The ground state leaves out spin–orbit coupling, which is strong on Ru, and can change or remove the moments, and with them the order and any gap."]}, "run_times": {"this_property": ["HSE06 single point with band energies (8 atoms, 81 k-points, bands at 5 k-points, spin-polarised): 29 s on 16 vCPUs (AMD EPYC)."]}}